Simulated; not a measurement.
{"formula": "PdHfF6", "space_group": "R-3", "property": "magnetic ground state among collinear orders", "method": {"name": "r²SCAN", "program": "dft", "known_error": "On insulators without a U in our tests, it told rightly whether a magnet has a net moment or is an antiferromagnet in 124 of 135, missed measured ordered moments by 0.4 μB on average, and gave an order to 9 of 22 that really have none. Its competing phases and elements may have used one too. Put on one zero, their energies agreed within 0.13 meV per atom in nine of ten, but about one magnetic run in fifty ended in another state."}, "notes": ["The moments are spins alone, and a site's is that within a sphere whose radius is about 0.4 of its atom's shortest bond.", "The values with spin–orbit coupling rest on a further run, with no atom moved and the spins started along c. All the others leave it out."], "caution": "Some of these results are doubtful; see the notes after them.", "structure": {"cell": {"a": 5.351, "c": 14.697}, "sites": [["Pd", "3a", 0, 0, 0], ["Hf", "3b", 0, 0, 0.5], ["F", "18f", 0.0135, 0.3792, 0.2458]], "relaxed_in": "r²SCAN", "starting_structure": "a calculated one, made by putting other elements into a structure from the Materials Project or the Crystallography Open Database and relaxing it with the learned potential PET-OMat"}, "values": {"magnetic_order": "antiferromagnetic", "kind_of_order_is_decided_in_this_method": true, "net_moment_μB_per_formula_unit": 0.0, "site_moments_μB": {"Pd": [1.47, -1.47], "F": [0.06, -0.06]}, "with_spin_orbit": {"sizes_of_spin_moments_μB": {"Pd": 1.46}}, "without_it_on_the_same_k_points": {"sizes_of_spin_moments_μB": {"Pd": 1.47}}, "list_of_orders": [{"order": "the ground state's order (spins opposed in 2/3 of the Pd–Pd pairs at 5.35 Å and 1/3 at 5.79 Å)", "energy_meV_per_magnetic_atom": -5.6}, {"order": "spins opposed in none of the Pd–Pd pairs at 5.35 Å and all at 5.79 Å", "energy_meV_per_magnetic_atom": -5.1}, {"order": "spins opposed in 2/3 of the Pd–Pd pairs at 5.35 Å and 2/3 at 5.79 Å", "energy_meV_per_magnetic_atom": -0.2}, {"order": "parallel spins", "energy_meV_per_magnetic_atom": 0}]}, "ground_state": {"method": "r²SCAN", "program": "dft", "energy_above_hull_meV_per_atom": 36}, "notes_on_the_results": {"notes": ["By their coarse meshes of k-points, the list's energies can be several meV off.", "Spins are opposed in 2/3 of the Pd–Pd pairs at 5.35 Å and in 1/3 at 5.79 Å. The spins form alternating (101) layers, 4.4 Å apart.", "This is the lowest state found from five collinear starts. The list's distances and energies, per Pd, are from rougher runs with fewer k-points, on the structure relaxed from parallel spins. With the full k-points, and relaxed only where that promised a gain, this state lies 5.6 meV per Pd below parallel spins. Relaxing this order promised next to no gain, so its structure is the one to which the parallel start relaxed. The list leaves out the state without moments, which lies at +1234.", "Without a U, the gap in r²SCAN of a compound with moments on an open d shell can be several times too narrow."]}}